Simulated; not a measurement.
{"formula": "Mg3Au4", "space_group": "I4/mmm", "property": "relaxed structure and formation energy", "method": {"name": "r²SCAN", "program": "dft", "known_error": "On alloys and other crystals with few anions or none in our tests, it missed measured formation enthalpies by 0.05 eV per atom and volumes by 1.5% on average. Its competing phases and elements may have used any of our builds. Put on one zero, their energies agreed within 0.13 meV per atom in nine of ten, but about one magnetic run in fifty ended in another state."}, "notes": ["A learned potential took the relaxation's first steps, and DFT finished it. No distortion of lower symmetry was looked for, except any that an order of spins or orbitals brings, so the crystal may be unstable against one.", "The values with spin–orbit coupling rest on a further run, with no atom moved. All the others leave it out.", "The hull is built from a list of measured and predicted phases of these elements, in the same method. Most of those were relaxed by a learned potential and then loosely by DFT, which in a few left the potential's cell as it was.", "In our tests the cohesive energies of 22 transition metals missed by 0.4 eV per atom on average, and a compound carries its elements' errors in proportion.", "The states at the Fermi level are averaged over about 0.1 eV.", "A label such as Mg1 counts that element's sites, in the structure's order.", "The formation energy is relative to hcp Mg and fcc Au."], "values": {"formation_energy_eV_per_atom": -0.547, "energy_above_hull_meV_per_atom": 8, "cohesive_energy_eV_per_atom": 3.24, "band_gap_eV": 0.0, "states_at_fermi_level_per_eV_per_atom": 0.27, "unenhanced_sommerfeld_coefficient_mJ_per_K2_per_mol_of_atoms": 0.63, "density_g_per_cm3": 11.67, "volume_Å3_per_atom": 17.5, "magnetic_order": "none", "formation_energy_with_spin_orbit_eV_per_atom": -0.549, "band_gap_with_spin_orbit_eV": 0.0, "states_at_fermi_level_with_spin_orbit_per_eV_per_atom": 0.27, "dimensions_of_bonding": 3, "is_polar": false, "nearest_neighbours_Å": {"Mg–Au": 2.77}, "neighbours": {"Mg1": "8 Au at 2.84 Å and 2 Mg at 3.13 Å", "Mg2": "9 Au (4 at 2.77, 4 at 2.87 and 1 at 3.06 Å) and 1 Mg at 3.13 Å", "Au1": "5 Mg (4 at 2.77 and 1 at 3.06 Å) and 5 Au (4 at 2.91 and 1 at 2.99 Å)", "Au2": "8 Mg (4 at 2.84 and 4 at 2.87 Å) and 2 Au at 2.99 and 3.08 Å"}, "lowest_mixture_of_other_formulas": [{"formula": "Mg2Au3", "space_group": "I4/mmm", "share_of_atoms": 0.714, "formation_energy_eV_per_atom": -0.533, "structure_is_from": "Alexandria"}, {"formula": "MgAu", "space_group": "Pm-3m", "share_of_atoms": 0.286, "formation_energy_eV_per_atom": -0.61, "structure_is_from": "the Materials Project"}], "energy_above_that_mixture_meV_per_atom": 8}, "structure": {"cell": {"a": 3.38, "c": 21.446}, "sites": [["Mg", "2a", 0, 0, 0], ["Mg", "4e", 0, 0, 0.1461], ["Au", "4e", 0, 0, 0.2888], ["Au", "4e", 0, 0, 0.4283]], "relaxed_in": "r²SCAN", "before_relaxation": {"source": "a guess, made by putting other elements into another crystal's structure, and relaxing or resizing it with learned potentials", "space_group": "I4/mmm", "cell": {"a": 3.398, "c": 21.392}, "sites": [["Mg", "2a", 0, 0, 0], ["Mg", "4e", 0, 0, 0.1462], ["Au", "4e", 0, 0, 0.2892], ["Au", "4e", 0, 0, 0.4286]]}}, "notes_on_the_results": {"notes": ["Another structure of this formula, one built by analogy with a form of Ca₃Au₄, in space group R-3, lies 1 meV per atom above the crystal, which counts as a tie, and has nearly the same volume.", "The relaxed crystal is itself among the listed phases, one built by analogy with a form of Au₄Cd₃.", "No lower state came from starting with parallel spins."]}, "run_times": {"relaxation_and_ground_state": ["The learned potential PET-MAD, first guess at the structure, which DFT may not use (7 atoms): 9 s on 4 vCPUs (AMD EPYC).", "r²SCAN single point, 5 runs (7 atoms): from 8 s (100 k-points, spin-polarised) to 13 s (675 k-points) on 4 vCPUs (AMD EPYC), summing to 50 s.", "r²SCAN relaxation (7 atoms, 324 k-points, 5 steps): 14 s on 4 vCPUs (AMD EPYC).", "r²SCAN single point with band energies (7 atoms, 400 k-points, bands at 157 k-points): 17 s on 4 vCPUs (AMD EPYC).", "r²SCAN single point with density of states (7 atoms, 144 k-points, 1,152-point k-mesh for the density of states): 13 s on 4 vCPUs (AMD EPYC).", "r²SCAN+SOC single point with density of states (7 atoms, 144 k-points, 1,152-point k-mesh for the density of states): 11 s on 16 vCPUs (AMD EPYC).", "Together these used 9.8 vCPU-minutes."]}}